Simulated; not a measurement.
{"property": "capture of carriers at a defect's level", "host": "monoclinic HfO₂", "formula": "HfO2", "space_group": "P2_1/c", "defect": "C on a site of O next to N on a site of O", "symbol": "C_O–N_O", "level": "(-2/-3)", "lies_on": "site 1 of O's 2 kinds (4 Hf at a mean 2.20 Å in the crystal) and site 1 of O's 2 kinds (4 Hf at a mean 2.20 Å in the crystal)", "series": ["Capture at the levels of C_O–N_O in monoclinic HfO₂", "Capture at the (-2/-3) level of C_O in monoclinic HfO₂, alone and with a neighbouring defect", "Capture at the (-2/-3) level of N_O in monoclinic HfO₂, alone and with a neighbouring defect"], "method": "Every value is calculated by DFT, and not measured, in our plane-wave PAW DFT code. Each is under its method's name: the screened hybrid HSE06; DD-r²SCAN, which is r²SCAN with a share of 1/ε∞ = 0.22 of unscreened exact exchange; the middle-range hybrid HISS; or plain r²SCAN, whose gap is too narrow. The cell has 144 sites, on r²SCAN's lattice, with one mean-value k-point and smooth cutoffs centred on 510 eV (HSE06 and HISS) and 540 eV (DD-r²SCAN and r²SCAN). Each charge's start came from a search of many sites, shapes and spins in r²SCAN and HSE06, on an earlier build. HSE06 relaxed those starts. To find two states that a downhill path joins, one charge's structure is then given the other charge and relaxed. Each method relaxed both states at those spins, and followed each along the line through the minima, with closed shells kept unpolarised. Lower electronic states were searched for at both minima's structures, and not at the other points. The points take a looser SCF tolerance than the default, which moved a test's energy by under 0.2 meV. Where the carrier leaves its orbital on the defect, the difference of the two curves is extended as a straight line. Levels have Kumagai and Oba's correction (Phys. Rev. B 89, 195205), and count from that method's own band edges. The ions beyond the cell are added, as a second vibration that a point charge displaces, to the relaxation energies, Huang–Rhys factors, light, barriers and cross-sections. Cross-sections follow Alkauskas, Yan and Van de Walle (Phys. Rev. B 90, 075202), on each method's anharmonic curves. All take HSE06's electron–phonon coupling with the bands within 26 meV of the edge, uncorrected for the cell's charge, and a point charge's Sommerfeld factor at HSE06's harmonic mean mass. That analysis is by our own code. There is no spin–orbit coupling, dispersion term, vibrational entropy or narrowing of the gap by vibrations.", "lab_check": {"result": "This kind missed most of the marks that were set before it was compared with measurements. Only its levels passed. The figures are HSE06's, mostly for Si, Ge and GaN, and no gate oxide or silicon nitride was checked.", "levels": "Passed in HSE06 and DD-r²SCAN, and missed in the other two. 55 of 57 were found, and missed by 0.13 eV on average (10% of the gap), and by up to 0.67. DD-r²SCAN's missed by 0.13, HISS's by 0.18 and r²SCAN's by 0.28. Differences within a host missed by 0.14 eV, which is 90% of their mean size, though those over 0.2 eV had the right sign in 93% of pairs. The only three in oxides (Ga₂O₃ and ZnO) were all about 0.4 eV too shallow (34 to 71% of their depth). HSE06's gaps of GaN and AlN are 8% too narrow, and the other hybrids' 5 to 16% too wide. Oxides' gaps may be further off.", "relaxation_energies": "Missed. 20 were too large by 0.17 eV on average (53% of the measured mean), as an offset and not a factor, and the other hybrids' were larger still. In GaN about 0.07 eV of that comes from how the measured ones are defined. Changes within a host were good to 28%, and those over 0.1 eV had the right sign in 96% of pairs. Ten phonon energies were 37% too low, largely as they leave out the ions beyond the cell.", "light": "Missed. All 16 energies were too low, by 0.45 eV on average (17%; DD-r²SCAN's missed by 12% and HISS's by 11%) and by up to 1.3 in ZnO, though changes over 0.2 eV within a host all had the right sign. Ten widths in GaN were within 11% on average, but their order was unreliable.", "cross_sections": "Missed badly. 30 of 44 got a value. The 16 that release under three times their relaxation energy were off by a median factor of 10, and by up to 10⁵. The other 14 were off by a median factor of about 6,000, and by up to 10¹⁰ or more, nearly all too low, as were all 7 at attractive centres.", "barriers": "Missed. The cross-sections' own had a value for only 11, which missed by 0.02 eV on average, or as much as their size. Of the 16 classical barriers on the curves, 8 were under 0.1 eV, and the rest were 0.12 to 2.3 eV. So a high barrier or a small cross-section here doesn't show that the real capture is slow."}, "known_error": "A random sample, of 69 levels of 25 defects, was repeated in HSE06 in a cell about twice as large, at one k-point. In gaps over 2 eV the levels moved by 0.3% of the gap on average, the relaxation energies by 1.5% of their mean and the barriers by 5% of theirs. In narrower gaps those were 1.3%, 7% and 27%, the last mostly in a few cases. Cross-sections typically moved under twofold, but at worst by over 10⁵ (in Ge). By the later, fuller set of those repeats, about one in nine distances between the minima, and one in seven Huang–Rhys factors, moved by 10% or more. Searching 26 crossings in all coordinates changed their barriers by about 20% of their mean, and lowered 5 by over 0.1 eV. In a small cell, VASP's HSE06 repeated 172 sums of the two relaxation energies to 0.3% of their mean in the wider gaps, and to 0.5% in the narrower. In one more it ended in another electronic state, and was 55% higher. A barrier that rests on an extended curve is rough. Searching 61 defects again, with three times the random moves, found a lower state at 7 of their 183 stable charges (4%).", "definitions": "Q is the mass-weighted distance along the straight line from the higher charge's minimum (x = 0) to the lower's (x = 1). A charge's relaxation energy is its energy at the other's structure above its own minimum. Its phonon energy is from the cell's curvature along Q about that minimum, and its Huang–Rhys factor counts the phonons in its relaxation. A barrier on the curves is the least classical energy at which the two states meet, with the carrier at its band's edge. Tunnelling or a crossing off the line can make a real activation energy far lower, and a repulsive centre's field adds to it. Marcus's is (released − λ)²/4λ, for the mean relaxation energy λ, where the two are within twofold. A capture is inverted if it releases more than the final charge's relaxation energy. Light's energies are vertical ones, between the level and that band's edge. They're given where they lie in the gap and both charges keep the carrier on the defect, and don't show that it glows. A width is at half height, for a Gaussian. It takes one vibration along the line for all those in the cell, and so is narrower than they would give wherever soft and stiff ones both take part. A cross-section is for direct capture by many phonons alone, into one final structure, and is the coefficient over √(3kT/m), with the density-of-states mass. It leaves out capture through excited or hydrogen-like states, other vibrations, Auger capture and light, so a real one can be far larger. The carrier is taken to be in its band, though many oxides trap holes by themselves. A host's atom between the sites, with an empty site beside it, has sometimes just swung aside by about 1 Å, with its bonds whole. A small v is a vacancy.", "notes_with_values_in_HSE06_unless_they_name_another_method": ["In this host HSE06 traps a hole with no defect, about 0.11 eV from its band's edge. So a defect binds one only by as much as its level is deeper than that.", "Some of these results are doubtful; see the notes after them."], "band_gap_eV": {"HSE06": 5.72, "DD-r²SCAN": 6.58, "HISS": 6.58, "r²SCAN": 4.59}, "level_above_valence_band_eV": {"HSE06": 3.26, "DD-r²SCAN": 3.79, "HISS": 3.96, "r²SCAN": 2.54}, "distance_between_the_minima_u½Å": {"HSE06": 2.47, "DD-r²SCAN": 2.48, "HISS": 2.51, "r²SCAN": 2.4}, "longest_move_of_an_atom_Å": {"HSE06": 0.1, "DD-r²SCAN": 0.1, "HISS": 0.1, "r²SCAN": 0.1}, "part_of_each_relaxation_energy_from_ions_beyond_the_cell_eV": 0.28, "states": [{"charge": -2, "net_spin_μB": 1, "structure_in_HSE06": "One C lies on a 4-fold site of O, with 4 Hf at 2.13 to 2.22 Å and 4 O at 2.58 to 2.74 Å. One N lies on a 4-fold site of O, with 4 Hf at 2.09 to 2.18 Å and 4 O at 2.58 to 2.71 Å. Those two atoms are 2.78 Å apart.", "relaxation_energy_eV": {"HSE06": 0.93, "DD-r²SCAN": 0.97, "HISS": 1.01, "r²SCAN": 0.87}, "phonon_energy_meV": {"HSE06": 30, "DD-r²SCAN": 30, "HISS": 31, "r²SCAN": 29}, "Huang_Rhys_factor": {"HSE06": 25.0, "DD-r²SCAN": 26.0, "HISS": 27.0, "r²SCAN": 24.0}}, {"charge": -3, "net_spin_μB": 0, "structure_in_HSE06": "One C lies on a 4-fold site of O, with 4 Hf at 2.08 to 2.13 Å and 2 O at 2.65 to 2.68 Å. One N lies on a 4-fold site of O, with 4 Hf at 2.06 to 2.19 Å and 2 O at 2.61 Å. Those two atoms are 2.83 Å apart.", "relaxation_energy_eV": {"HSE06": 0.97, "DD-r²SCAN": 1.0, "HISS": 1.03, "r²SCAN": 0.91}, "phonon_energy_meV": {"HSE06": 31, "DD-r²SCAN": 32, "HISS": 32, "r²SCAN": 31}, "Huang_Rhys_factor": {"HSE06": 25.0, "DD-r²SCAN": 26.0, "HISS": 27.0, "r²SCAN": 24.0}}], "electron_capture": {"reaction": "C_O–N_O(-2) + e⁻ → C_O–N_O(-3)", "centre": "repulsive", "energy_released_eV": {"HSE06": 2.46, "DD-r²SCAN": 2.79, "HISS": 2.62, "r²SCAN": 2.05}, "Marcus's_barrier_eV": {"HSE06": 0.6, "DD-r²SCAN": 0.83, "HISS": 0.62, "r²SCAN": 0.38}, "emitted_light_eV": {"HSE06": 1.49, "DD-r²SCAN": 1.79, "HISS": 1.58, "r²SCAN": 1.14}, "its_width_at_0_K_eV": {"HSE06": 0.49, "DD-r²SCAN": 0.5, "HISS": 0.51, "r²SCAN": 0.48}, "absorbed_light_that_frees_the_carrier_eV": {"HSE06": 3.39, "DD-r²SCAN": 3.76, "HISS": 3.63, "r²SCAN": 2.92}, "direct_multiphonon_cross_section_at_300_K_cm²": {"HSE06": "under 1e-24", "DD-r²SCAN": "under 1e-24", "HISS": "under 1e-24", "r²SCAN": 8.5e-23}, "in_HSE06": {"coupling_eV_per_u½Å": 0.01, "coupling_taken_at": "C_O–N_O(-3)", "Sommerfeld_factor_at_300_K": 0.00016}}, "hole_capture": {"reaction": "C_O–N_O(-3) + h⁺ → C_O–N_O(-2)", "centre": "attractive", "energy_released_eV": {"HSE06": 3.26, "DD-r²SCAN": 3.79, "HISS": 3.96, "r²SCAN": 2.54}, "barrier_rests_on_an_extended_curve_in": "HSE06, DD-r²SCAN, HISS and r²SCAN", "Marcus's_barrier_eV": {"HSE06": 1.41, "DD-r²SCAN": 2.01, "HISS": 2.11, "r²SCAN": 0.77}, "emitted_light_eV": {"HSE06": 2.33, "DD-r²SCAN": 2.82, "HISS": 2.95, "r²SCAN": 1.67}, "its_width_at_0_K_eV": {"HSE06": 0.49, "DD-r²SCAN": 0.49, "HISS": 0.5, "r²SCAN": 0.47}, "absorbed_light_that_frees_the_carrier_eV": {"HSE06": 4.23, "DD-r²SCAN": 4.79, "HISS": 4.99, "r²SCAN": 3.44}, "doubts_on_the_cross_section": "In HSE06 the capture releases over three times its relaxation energy, where one vibration gives far too little, and other routes usually take over. An attractive centre often captures much faster through its hydrogen-like states.", "direct_multiphonon_cross_section_at_300_K_cm²": {"HSE06": "under 1e-24", "DD-r²SCAN": "under 1e-24", "HISS": "under 1e-24", "r²SCAN": 7.2e-21}, "in_HSE06": {"coupling_eV_per_u½Å": 0.015, "coupling_taken_at": "C_O–N_O(-2)", "Sommerfeld_factor_at_300_K": 45.0}}, "agreement_between_methods": {"the_level_lies": {"in the gap's upper half": "HSE06, DD-r²SCAN, HISS and r²SCAN"}, "the_lower_barrier_on_the_curves_is": {"the electron's": "HSE06, DD-r²SCAN, HISS and r²SCAN"}, "the_electron's_capture_is": {"inverted": "HSE06, DD-r²SCAN, HISS and r²SCAN"}, "the_hole's_capture_is": {"inverted": "HSE06, DD-r²SCAN, HISS and r²SCAN"}, "range_of_λ_among_the_hybrids_as_percent_of_its_mean": 8}, "atoms_in_HSE06": {"orbital_that_takes_the_carrier": "By Löwdin's projections at x = 0.5 and one k-point, which can make like atoms differ, it has 51% on C1 (mostly p), 8% on Hf6 (mostly d), 8% on Hf5 (mostly d) and 5% on N1 (mostly p), and 1% on the half of the atoms that is furthest from the defect.", "bonds_and_near_distances_that_change_most_Å_from_-2_to_-3": ["Hf5–C1 2.200 → 2.112", "Hf6–C1 2.217 → 2.132", "Hf3–C1 2.216 → 2.133", "Hf5–O7 2.103 → 2.175", "Hf3–O8 2.111 → 2.181", "Hf2–O9 2.174 → 2.244"], "columns": "atom | place at x = 0, in Å from the defect's middle | move to x = 1, in Å | moments at x = 0 and 1, in μB | Bader charges likewise", "nearest_atoms": ["C1 | 0.27 1.36 0.09 | -0.04 -0.01 -0.03 | 0.51 0.00 | -1.63 -1.97", "N1 | -0.27 -1.36 -0.09 | -0.02 -0.07 0.01 | 0.06 0.00 | -1.78 -1.79", "Hf1 | -0.91 -2.79 -1.49 | 0.00 -0.01 0.00 | 0.01 0.00 | 2.71 2.70", "Hf2 | 0.86 2.79 1.55 | -0.03 -0.04 -0.07 | 0.04 0.00 | 2.64 2.60", "Hf3 | 1.25 -0.24 -1.09 | -0.05 0.03 0.07 | 0.04 0.00 | 2.63 2.59", "Hf4 | 0.82 -2.36 1.48 | -0.01 -0.02 0.00 | 0.01 0.00 | 2.71 2.71", "Hf5 | -1.34 0.19 1.02 | 0.07 0.02 -0.02 | 0.08 0.00 | 2.63 2.58", "Hf6 | -0.93 2.30 -1.52 | 0.05 0.02 0.04 | 0.10 0.00 | 2.66 2.61", "O1 | 2.12 -0.94 0.79 | 0.01 -0.03 0.01 | 0.01 0.00 | -1.36 -1.36", "O2 | -0.29 3.87 -0.13 | -0.04 0.09 -0.01 | 0.05 0.00 | -1.40 -1.41", "O3 | 0.23 -3.93 0.12 | 0.01 -0.04 0.01 | 0.00 0.00 | -1.41 -1.41", "O4 | -0.72 -1.27 2.55 | 0.01 -0.01 0.01 | 0.00 0.00 | -1.41 -1.41", "O5 | -2.22 0.89 -0.82 | -0.01 0.03 0.01 | 0.00 0.00 | -1.36 -1.36", "O6 | 0.64 1.22 -2.59 | 0.02 0.00 -0.03 | 0.01 0.00 | -1.41 -1.41", "O7 | -3.13 -0.88 0.80 | 0.01 -0.02 -0.02 | 0.01 0.00 | -1.36 -1.36", "O8 | 2.49 -1.77 -1.85 | -0.01 0.00 0.00 | 0.00 0.00 | -1.36 -1.36", "O9 | 1.61 3.44 3.48 | 0.00 0.01 -0.02 | 0.00 0.00 | -1.37 -1.37"]}, "curves_in_HSE06": {"columns": "x | Q in u½Å | the cell's energy in eV above its own minimum, of C_O–N_O(-2) | of C_O–N_O(-3). Brackets mark a point that the curve leaves out, as one charge's electrons are changing their state there or before it, and a dash one that wasn't obtained.", "points": ["-2.06 | -5.07 | 2.595 | 5.727", "-1.50 | -3.70 | 1.396 | 3.969", "-0.98 | -2.41 | 0.596 | 2.544", "-0.47 | -1.15 | 0.138 | 1.435", "0.00 | 0.00 | 0.000 | 0.681", "0.25 | 0.62 | 0.040 | 0.387", "0.50 | 1.23 | 0.161 | 0.174", "0.75 | 1.85 | 0.364 | 0.044", "1.00 | 2.47 | 0.649 | 0.000", "1.45 | 3.57 | 1.369 | 0.145", "1.91 | 4.70 | (2.320) | 0.607", "2.37 | 5.84 | – | 1.407", "2.85 | 7.02 | – | 2.608"]}, "host_crystal": {"primitive_cell_Å": ["5.1136 0.0000 -0.0068", "0.0000 5.1816 0.0000", "-0.8647 0.0000 5.2237"], "supercell_matrix": [[-1, 2, -1], [1, 2, 1], [2, -1, -1]], "nearest_image_Å": 12.4, "means_over_directions_in_r²SCAN": {"optical_permittivity": 4.55, "static_permittivity": 17.6, "mean_longitudinal_optical_phonon_meV": 83}, "masses_of_one_band_and_valley_in_HSE06": {"electron": {"density_of_states": 1.6, "harmonic_mean": 1.3}, "hole": {"density_of_states": 3.1, "harmonic_mean": 2.7}}}, "notes_on_the_results": {"notes_with_values_in_HSE06_unless_they_name_another_method": ["This C_O–N_O(-2) lies 0.06 eV above the lowest that was found at that charge. The level between the two charges' lowest states is at 3.32 eV from the valence band's edge.", "C_O–N_O(-2) is never the lowest charge (a negative U), by at least 0.39 eV: +1 and -3 are equal at 3.71 eV from the valence band's edge, though their lowest states and its own aren't all on one kind of site.", "In the search for starts this pair at -2 and -3 lay above its separated parts at every Fermi level, so there it isn't bound, and would last only while they can't move."]}, "run_times": ["HSE06 relaxation and search for lower electronic states in our DFT code, 3 runs (144 atoms): 36 to 47 s each on one H100.", "HSE06 in our DFT code: both charges' relaxations, the points of both curves, and the searches for lower electronic states (144 atoms): 324 s on one H100.", "HSE06 relaxation of the perfect supercell, and band edges in the primitive cell, in our DFT code (144 atoms): 19 s on one H200.", "HSE06 electron–phonon couplings with the band edges in our DFT code (144 atoms): 176 s on one H100.", "DD-r²SCAN in our DFT code: both charges' relaxations, the points of both curves, and the searches for lower electronic states (144 atoms): 347 s on one H100.", "DD-r²SCAN relaxation of the perfect supercell, and band edges in the primitive cell, in our DFT code (144 atoms): 17 s on one H200.", "HISS in our DFT code: both charges' relaxations, the points of both curves, and the searches for lower electronic states (144 atoms): 407 s on one H100.", "HISS relaxation of the perfect supercell, and band edges in the primitive cell, in our DFT code (144 atoms): 49 s on one H200.", "r²SCAN in our DFT code: both charges' relaxations, the points of both curves, and the searches for lower electronic states (144 atoms): 1,822 s on 32 vCPUs (AMD EPYC 9755).", "r²SCAN relaxation of the perfect supercell, and band edges in the primitive cell, in our DFT code (144 atoms): 20 s on 32 vCPUs (AMD EPYC)."]}